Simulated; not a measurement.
{"formula": "RbRhNp2S4", "space_group": "Cmcm", "property": "relaxed structure and formation energy", "method": {"name": "r²SCAN", "program": "dft", "known_error": "On compounds of Pa to Cm in our tests, with or without rVV10, it missed over 50 measured formation enthalpies by 0.07 to 0.08 eV per atom and 147 volumes by 2.2% on average."}, "notes": ["A learned potential took the relaxation's first steps, and DFT finished it. No distortion of lower symmetry was looked for, except any that an order of spins or orbitals brings, so the crystal may be unstable against one.", "The values with spin–orbit coupling rest on a further run, with no atom moved and the spins started along c. All the others leave it out. With Pa to Cm we haven't tested the coupling's effect on the formation energy against measurement, and it can differ much between functionals and between programs.", "The hull is built from a list of measured and predicted phases of these elements, in the same method. Most of those were relaxed by a learned potential and then loosely by DFT, which in a few left the potential's cell as it was.", "In our tests the cohesive energies of 22 transition metals missed by 0.4 eV per atom on average, and a compound carries its elements' errors in proportion.", "In our tests the cohesive energies of Th to Cm missed by up to 1 eV per atom.", "The states at the Fermi level are averaged over about 0.1 eV.", "A label such as S1 counts that element's sites, in the structure's order.", "The formation energy is relative to bcc Rb, fcc Rh, α-Np and orthorhombic S₈.", "Our list of phases has no other structure of this formula, so none was compared.", "A partly filled 5f shell has several states in r²SCAN, and a calculation can end in one that is up to 0.1 eV per atom above the lowest, with another gap and another ranking of the magnetic orders. In our tests, r²SCAN's volumes for metals with moments on uranium, plutonium or americium ran from 6% too small to 15% too large.", "The moments on neptunium are the spins alone, without the orbital moment, which opposes the spin and is usually as large or larger. The real moments on neptunium, and their order, may be quite different, and in many such metals they vanish.", "Neptunium has no stable isotope, so this crystal is radioactive.", "DFT can miss strong correlation in the 5f bands of neptunium, so the real states at the Fermi level may be quite different.", "r²SCAN can give a metal moments that are too large, or that the real one lacks, and can choose the wrong order."], "caution": "Some of these results are doubtful; see the notes after them.", "values": {"formation_energy_eV_per_atom": -1.668, "energy_above_hull_meV_per_atom": 68, "cohesive_energy_eV_per_atom": 5.01, "band_gap_eV": 0.0, "states_at_fermi_level_per_eV_per_atom": 0.38, "unenhanced_sommerfeld_coefficient_mJ_per_K2_per_mol_of_atoms": 0.9, "density_g_per_cm3": 6.83, "volume_Å3_per_atom": 24.03, "magnetic_order": "ferrimagnetic", "kind_of_order_is_decided_in_this_method": false, "net_moment_μB_per_formula_unit": 6.83, "formation_energy_with_spin_orbit_eV_per_atom": -1.633, "band_gap_with_spin_orbit_eV": 0.0, "states_at_fermi_level_with_spin_orbit_per_eV_per_atom": 0.37, "dimensions_of_bonding": 3, "is_polar": false, "nearest_neighbours_Å": {"Rh–S": 2.33, "Np–S": 2.73, "Rb–S": 3.21}, "neighbours": {"Rb": "8 S (2 at 3.21, 4 at 3.34 and 2 at 3.77 Å)", "Rh": "4 S (2 at 2.33 and 2 at 2.43 Å) and 4 Np at 3.28 Å [RhS₄ tetrahedron]", "Np": "6 S (1 at 2.73, 3 at 2.76 and 2 at 2.87 Å) and 2 Rh at 3.28 Å [NpS₆ octahedron, angles 81 to 95°]", "S1": "4 Np at 2.87 Å and 2 Rb at 3.77 Å", "S2": "2 Rh at 2.33 Å (114° apart), 2 Np at 2.73 Å and 2 Rb at 3.21 Å", "S3": "1 Rh at 2.43 Å, 3 Np at 2.76 Å and 2 Rb at 3.34 Å"}, "shortest_distances_of_other_pairs_Å": {"Rb–Rh": 3.82, "Rb–Rb": 3.9, "Rh–Rh": 3.9, "Np–Np": 3.9}, "lowest_mixture_of_other_formulas": [{"formula": "RbNpS2", "space_group": "R-3m", "share_of_atoms": 0.5, "formation_energy_eV_per_atom": -1.961, "structure_is_from": "Alexandria"}, {"formula": "Np2S3", "space_group": "Pnma", "share_of_atoms": 0.312, "formation_energy_eV_per_atom": -2.181, "structure_is_from": "the Materials Project"}, {"formula": "Rh17S15", "space_group": "Pm-3m", "share_of_atoms": 0.133, "formation_energy_eV_per_atom": -0.553, "structure_is_from": "the Materials Project"}, {"formula": "Rh", "share_of_atoms": 0.054}], "energy_above_that_mixture_meV_per_atom": 68}, "structure": {"cell": {"a": 3.899, "b": 14.231, "c": 13.855}, "sites": [["Rb", "4c", 0, 0.1043, 0.25], ["Rh", "4c", 0, 0.8357, 0.25], ["Np", "8f", 0, 0.3656, 0.0624], ["S", "4a", 0, 0, 0], ["S", "4c", 0, 0.425, 0.25], ["S", "8f", 0, 0.2645, 0.6078]], "relaxed_in": "r²SCAN", "before_relaxation": {"source": "a calculated one from the Alexandria database", "left_out_as_compressed": true, "compared_with": "the relaxed cell, which is over 3% larger"}}, "notes_on_the_results": {"notes": ["Through its 4 S, Rh shares edges with 4 Np, and corners with 2 Rh (Rh–S–Rh 114°) and 2 Np. Through its 6 S, Np shares edges with 2 Rh and 5 Np, and corners with 1 Rh and 3 Np (Np–S–Np 144 to 180°). That count leaves out Rb.", "The magnetic order is undecided, since the lowest states are too close to rank with confidence."]}, "run_times": {"relaxation_and_ground_state": ["The learned potential PET-OMat, first guess at the structure, which DFT may not use (16 atoms): 9 s on 4 vCPUs (AMD EPYC).", "r²SCAN single point (16 atoms, 24 k-points, spin-polarised): 1.8 min on 4 vCPUs (Intel Xeon).", "r²SCAN single point, 16 runs (spin-polarised): from 88 s to 14 min (both of those: 32 atoms, 90 k-points, light settings) on 16 vCPUs, summing to 1.9 h.", "r²SCAN relaxation, 3 runs (spin-polarised): from 3.6 min (16 atoms, 144 k-points, 8 steps) to 14 min (32 atoms, 48 k-points, 6 steps) on 16 vCPUs, summing to 26 min.", "r²SCAN relaxation (16 atoms, 240 k-points, spin-polarised, 5 steps): 8.9 min on 32 vCPUs (AMD EPYC).", "r²SCAN relaxation, with its SCF unconverged, 2 runs (16 atoms, spin-polarised): 4.0 min (96 k-points) and 8.2 min (240 k-points) on 16 vCPUs (Intel Xeon).", "r²SCAN single point with band energies (16 atoms, 240 k-points, bands at 124 k-points, spin-polarised): 3.7 min on 16 vCPUs (Intel Xeon).", "r²SCAN single point with density of states (16 atoms, 80 k-points, 640-point k-mesh for the density of states, spin-polarised): 66 s on 16 vCPUs (AMD EPYC).", "r²SCAN+SOC single point with density of states (16 atoms, 80 k-points, 640-point k-mesh for the density of states): 21 min on 16 vCPUs (AMD EPYC).", "Together these used 52 vCPU-hours."]}}